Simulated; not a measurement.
{"formula": "La2ScPt4Sn3", "space_group": "P-4m2", "property": "Bader charges", "method": {"name": "r²SCAN, with Bader's analysis of the density", "program": "our DFT code", "known_error": "In our tests on over 100 crystals, our DFT code's and VASP's mean charges of an element differed by 0.01 e in the median, and by about 0.3 e at most, in perchlorates, where our DFT code's match a calculation with all the electrons."}, "notes": ["Sites are numbered by element in the order of the structure's list, and are given only where an element's atoms differ by 0.05 e or more.", "A Bader charge is not an oxidation state: in a salt it's usually smaller, and in an alloy it also counts how the atoms share the space.", "Our own script averages the atoms' charges, and gives any maximum of the density on a bond between two like atoms of a non-metal or metalloid to those atoms.", "Electrons between the atoms, as in an electride, count as an atom's unless the density has a maximum there.", "The values leave out spin–orbit coupling."], "values": {"mean_charges_e": {"La": 1.62, "Sc": 1.57, "Pt": -1.48, "Sn": 0.37}, "charges_of_unlike_sites_e": {"Pt1": -1.13, "Pt2": -1.13, "Pt3": -1.83, "Sn1": 0.18, "Sn2": 0.47}, "mean_basin_volumes_Å3": {"La": 23.2, "Sc": 11.8, "Pt": 27.0, "Sn": 20.5}}, "structure": {"cell": {"a": 4.587, "c": 10.828}, "sites": [["La", "2g", 0, 0.5, 0.2661], ["Sc", "1a", 0, 0, 0], ["Pt", "1c", 0.5, 0.5, 0.5], ["Pt", "1d", 0, 0, 0.5], ["Pt", "2g", 0, 0.5, 0.867], ["Sn", "1b", 0.5, 0.5, 0], ["Sn", "2g", 0, 0.5, 0.6269]], "relaxed_in": "r²SCAN", "starting_structure": "a calculated one from the Alexandria database"}, "ground_state": {"method": "r²SCAN", "program": "our DFT code", "energy_above_hull_meV_per_atom": 73, "magnetic_order": "none"}, "run_times": {"this_property": ["Our DFT code, r²SCAN single point with Bader charges (10 atoms, 384 k-points): 53 s on 4 vCPUs (Intel Xeon)."]}}